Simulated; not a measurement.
{"formula": "Nb4AlC3", "space_group": "P6_3/mmc", "property": "relaxed structure and ground state", "method": {"name": "r²SCAN+D4", "program": "dft", "in_general": "The crystal is relaxed with density functional theory in a plane-wave PAW code, using r²SCAN+D4, with spin. That is r²SCAN, a meta-GGA functional, with the D4 correction for dispersion forces. DFT starts from a learned potential's guess (PET-MAD or PET-OMat) where that lies near the starting structure, and from the starting structure too where the guess goes far. A few collinear magnetic orders are tried wherever a moment survives, and the relaxation keeps the starting symmetry unless such an order lowers it. All this is at 0 K, for perfectly ordered crystals, without zero-point energy, spin–orbit coupling or a Hubbard U. D4 adds an attraction between pairs of atoms, whose strength goes by their elements, their numbers of neighbours and their estimated charges, and a term for triples. For many elements the pairs' strength can change abruptly with the number of neighbours, which put steps of up to 40 meV per atom in the energies of their measured crystals as we scaled the cells. Such steps turned up with Be, Na, Mg, K, Ca, Cr, Mn, Fe, Co, Ni, Rb, Sr, Tc, Ru, Pd, In, Sn, Cs, Ba, Eu, Re, Os, Tl and Pb, though seldom with some of them. Smaller ones, of up to about 7 meV per atom, also turned up with some of the other elements, most often Mo and W."}, "values": {"volume_Å3_per_atom": 12.89, "density_g_per_cm3": 7.0, "formation_energy_eV_per_atom": -0.67, "band_gap_eV": 0.0, "magnetic_order": "none"}, "structure": {"cell": {"a": 3.136, "c": 24.222}, "sites": [["Nb", "4e", 0, 0, 0.1572], ["Nb", "4f", "1/3", "2/3", 0.0552], ["Al", "2c", "1/3", "2/3", 0.25], ["C", "2a", 0, 0, 0], ["C", "4f", "1/3", "2/3", 0.6084]], "relaxed_in": "r²SCAN+D4", "starting_structure": "a calculated one from the Materials Project", "before_relaxation": {"space_group": "P6_3/mmc", "cell": {"a": 3.16, "c": 24.365}, "sites": [["Nb", "4e", 0, 0, 0.1572], ["Nb", "4f", "1/3", "2/3", 0.0552], ["Al", "2c", "1/3", "2/3", 0.25], ["C", "2a", 0, 0, 0], ["C", "4f", "1/3", "2/3", 0.6087]]}}, "notes_on_the_results": {"notes": ["Relaxed Nb₄AlC₃: space group P6_3/mmc, 16 atoms in the primitive cell, 12.89 Å³ per atom, 7.00 g/cm³", "Neighbours: Nb1 has 3 C at 2.16 Å, 3 Al at 2.89 Å and 9 Nb (3 at 3.06 and 6 at 3.14 Å). Nb2 has 6 C (3 at 2.22 and 3 at 2.25 Å) and 12 Nb (3 at 3.06, 6 at 3.14 and 3 at 3.23 Å) [NbC₆ octahedron]. Al has 6 Nb at 2.89 Å and 6 Al at 3.14 Å [anticuboctahedron]. C1 has 6 Nb at 2.25 Å. C2 has 6 Nb (3 at 2.16 and 3 at 2.22 Å).", "Formation energy: −0.670 eV per atom, from bcc Nb (space group Im-3m), fcc Al (space group Fm-3m) and graphite (space group P6_3/mmc).", "Magnetism: no moments. No lower state came from starting with parallel spins.", "Band gap (r²SCAN+D4): none, so it is a metal. Its electrons could fill whole bands, but these overlap the next by at least 1.51 eV. The density of states at the Fermi level, averaged over about 0.1 eV, is 0.28 per eV per atom."]}, "run_times": {"this_calculation": ["r²SCAN+D4 single point, 5 runs (16 atoms): from 7 s (49 k-points, spin-polarised) to 16 s (512 k-points) on 4 vCPUs (AMD EPYC), summing to 59 s.", "r²SCAN+D4 relaxation (16 atoms, 288 k-points, 5 steps): 7 s on 16 vCPUs (AMD EPYC).", "r²SCAN+D4 single point with band energies (16 atoms, 294 k-points, bands at 116 k-points): 7 s on 16 vCPUs (AMD EPYC).", "Together these used 7.7 vCPU-minutes."]}}